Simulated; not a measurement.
{"formula": "ZrTiSbAs", "space_group": "P-6m2", "property": "Bader charges", "method": {"name": "r²SCAN, with Bader's analysis of the density", "program": "our DFT code", "known_error": "In our tests on over 100 crystals, our DFT code's and VASP's mean charges of an element differed by 0.01 e in the median, and by about 0.3 e at most, in perchlorates, where our DFT code's match a calculation with all the electrons."}, "notes": ["Sites are numbered by element in the order of the structure's list, and are given only where an element's atoms differ by 0.05 e or more.", "A Bader charge is not an oxidation state: in a salt it's usually smaller, and in an alloy it also counts how the atoms share the space.", "Our own script averages the atoms' charges, and gives any maximum of the density on a bond between two like atoms of a non-metal or metalloid to those atoms.", "Electrons between the atoms, as in an electride, count as an atom's unless the density has a maximum there.", "The values leave out spin–orbit coupling."], "values": {"mean_charges_e": {"Zr": 1.54, "Ti": 1.37, "Sb": -1.22, "As": -1.7}, "charges_of_unlike_sites_e": {"Sb1": -1.12, "Sb2": -1.31}, "mean_basin_volumes_Å3": {"Zr": 15.1, "Ti": 11.2, "Sb": 31.2, "As": 25.6}}, "structure": {"cell": {"a": 3.844, "c": 12.968}, "sites": [["Zr", "2g", 0, 0, 0.3507], ["Ti", "2h", "1/3", "2/3", 0.1367], ["Sb", "1a", 0, 0, 0], ["Sb", "1d", "1/3", "2/3", 0.5], ["As", "2i", "2/3", "1/3", 0.2344]], "relaxed_in": "r²SCAN", "starting_structure": "a calculated one from the Open Quantum Materials Database"}, "ground_state": {"method": "r²SCAN", "program": "our DFT code", "energy_above_hull_meV_per_atom": 7, "magnetic_order": "none"}, "run_times": {"this_property": ["Our DFT code, r²SCAN single point with Bader charges (8 atoms, 676 k-points): 34 s on 4 vCPUs (AMD EPYC)."]}}